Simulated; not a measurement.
{"material": "amorphous Zr₇₃Hf₂₇ oxynitride with 49% N", "family": "amorphous high-κ oxides", "design": {"base": "Zr", "second": "Hf", "second_percent": 27, "third": null, "third_percent": 0, "fourth": null, "fourth_percent": 0, "nitrogen": 49}, "nominal_atomic_percent": {"Hf": 10.36, "N": 30.2, "O": 31.43, "Zr": 28.01}, "method": "One cell of this glass, which learned potentials quenched from the melt and DFT then relaxed. One cell's values scatter about the glass's. Springs kept the hot anions from pairing. So fast a quench leaves more disorder than a real glass has, and the composition may really crystallise or unmix. VASP then calculated the cells in r²SCAN+rVV10 at one k-point, without spin. A cell counts as relaxed if no force is over 0.15 eV/Å. A learned potential proposes how the ions follow a strain or a field, and directions in which it slides are pinned. That can leave one cell's modulus a fifth too high. The moduli are Voigt's averages, an upper bound. Neighbours are counted within 1.32 times the cation's usual distance to its three nearest anions, and their means are over the cations. The mean bond length averages each kind of bond's median. The formation energy is from the elements' crystals and molecules, whose runs had their own cutoff and k-meshes, with no correction. The electrons' responses are plain r²SCAN's. The spectrum is of independent electrons on a finer mesh, with the empty bands raised by HSE06's shift. Tauc's line is fitted where α is 30,000 to 200,000 per cm, and no gap is given where it ends well below the cells' lowest transitions. The index is at 633 nm, from ε∞ in a finite field, with that spectrum's dispersion.", "check_against_measurements": {"summary": "Against measurements on dense films and bulk glasses of oxides and oxynitrides, this method's mean error, and its root-mean-square error in a change, were: density 1% low and 5% (45 cases); Young's modulus 18% low and 21% (29 cases); index 1% high and 3% (34 cases); dielectric constant κ 3% low and 37% (76 cases); Tauc gap 13% low and 23% (31 cases, and 1 with no value). Over amorphous materials of all sorts, they were 1% high and 2% for 50 bond lengths, and 1% high and 13% for 53 coordination numbers. No formation energy or thermal conductivity was compared.", "properties": {"density": {"bar": "met", "least_change_taken_as_resolved": "12%"}, "Young's modulus": {"bar": "missed, with an error in a change of 21% (23% among films), against a bar of 11% and 64% for predicting no change", "least_change_taken_as_resolved": "26%"}, "refractive index": {"bar": "missed, with an error in a change of 4.1% among films, against a bar of 3.5% and 19% for predicting no change", "least_change_taken_as_resolved": "7%"}, "dielectric constant κ": {"bar": "missed, with an error in a change of 37% (45% among films), against a bar of 15% and 90% for predicting no change", "least_change_taken_as_resolved": "57%"}, "Tauc gap": {"bar": "missed, with an error in a change of 23%, against a bar of 9% and 39% for predicting no change", "least_change_taken_as_resolved": "26%"}, "mean bond length": {"bar": "missed, with an error in a change of 2.7% among films, against a bar of 2% and 22% for predicting no change", "least_change_taken_as_resolved": "4%"}, "mean coordination number": {"bar": "missed, with an error in a change of 13% (15% among films), against a bar of 10% and 69% for predicting no change", "least_change_taken_as_resolved": "17%"}}}, "known_limit": "In the comparison with measurements, five of nine films with much La or Zr had a calculated κ of 1.6 to 1.8 times the measured one, though two of LaLuO₃ had a third too little. So a rise in κ that comes from adding either may not be real.", "atoms_in_the_cell": {"Hf": 11, "N": 30, "O": 31, "Zr": 27}, "density_g_per_cm3": 6.83, "youngs_modulus_gpa": 155.208, "mean_coordination": 5.974, "mean_bond_length_angstrom": 2.151, "formation_energy_ev_per_atom": -2.662, "static_dielectric_constant": 29.918, "refractive_index": 2.561, "tauc_gap_ev": 3.007, "bulk_modulus_gpa": 147.225, "shear_modulus_gpa": 58.6, "electronic_dielectric_constant": 6.095, "hse06_gap_between_levels_at_gamma_ev": 2.91, "failures": [], "structure_from_the_learned_potential": {"cubic_cell_side_angstrom": 10.892, "positions_angstrom": {"Hf": [[7.984, 5.12, 1.225], [10.537, 8.869, 5.619], [0.3, 10.638, 2.85], [9.768, 4.746, 9.521], [4.641, 0.081, 8.685], [4.299, 9.968, 0.755], [8.679, 5.415, 5.73], [2.592, 8.569, 3.184], [6.425, 3.647, 4.098], [9.589, 2.421, 1.821], [5.388, 8.219, 8.045]], "N": [[9.568, 5.881, 7.53], [1.113, 9.557, 6.944], [5.014, 10.494, 2.717], [10.864, 0.903, 1.134], [8.161, 1.194, 1.095], [0.529, 3.927, 8.517], [3.632, 4.773, 1.165], [0.716, 1.775, 6.468], [6.881, 8.479, 4.17], [9.47, 3.702, 0.333], [1.31, 7.568, 4.755], [3.576, 9.427, 7.619], [1.828, 10.328, 4.284], [2.364, 10.217, 1.777], [5.219, 2.711, 2.616], [10.288, 9.083, 1.84], [3.034, 10.555, 10.028], [10.659, 4.845, 5.287], [4.617, 5.071, 4.245], [9.205, 8.974, 7.162], [8.653, 1.129, 6.904], [7.1, 7.307, 8.416], [6.492, 3.897, 10.874], [6.935, 6.835, 1.85], [8.149, 6.089, 10.284], [8.43, 3.379, 8.6], [7.029, 0.947, 4.271], [9.702, 10.177, 4.306], [6.138, 9.936, 7.094], [5.412, 9.239, 9.955]], "O": [[10.499, 1.961, 3.693], [4.332, 4.122, 8.361], [3.475, 1.371, 7.602], [5.169, 6.528, 10.034], [4.263, 7.98, 1.816], [2.822, 2.068, 1.744], [5.303, 0.981, 0.307], [9.468, 7.152, 4.636], [2.227, 7.672, 10.418], [10.663, 6.568, 9.95], [8.052, 3.6, 2.703], [7.672, 9.391, 1.337], [0.998, 1.333, 9.203], [4.086, 8.243, 4.527], [9.774, 6.404, 2.013], [0.098, 9.285, 10.107], [6.396, 1.398, 8.668], [9.114, 0.741, 9.469], [4.108, 0.238, 5.228], [1.748, 7.072, 7.756], [2.714, 2.426, 4.403], [8.213, 3.364, 5.399], [8.33, 9.17, 9.823], [1.369, 4.464, 3.238], [5.507, 2.993, 5.83], [2.418, 4.295, 6.465], [6.723, 4.851, 7.064], [1.677, 7.05, 2.077], [3.05, 2.574, 10.168], [4.438, 6.785, 6.862], [7.14, 5.608, 4.368]], "Zr": [[2.241, 0.251, 6.26], [0.279, 6.161, 3.63], [8.482, 8.185, 2.869], [4.619, 3.061, 0.495], [2.781, 8.026, 6.253], [0.703, 5.47, 7.125], [9.152, 7.565, 8.65], [1.858, 1.03, 0.202], [10.32, 1.957, 8.132], [3.367, 3.98, 3.044], [3.342, 0.722, 3.309], [0.889, 3.1, 4.904], [5.854, 10.143, 4.906], [4.5, 4.762, 6.411], [6.406, 1.012, 2.258], [6.899, 7.949, 10.795], [7.629, 2.246, 10.208], [2.487, 2.983, 8.302], [7.128, 2.65, 7.088], [6.571, 5.296, 9.078], [8.947, 1.097, 4.912], [1.837, 9.151, 8.951], [9.326, 10.389, 0.342], [3.654, 6.6, 0.45], [7.993, 10.347, 7.985], [0.358, 7.685, 0.602], [5.701, 6.975, 3.572]]}}, "structure_relaxed_by_dft": {"cubic_cell_side_angstrom": 10.911, "positions_angstrom": {"Hf": [[7.956, 5.114, 1.241], [10.51, 8.856, 5.64], [0.314, 10.671, 2.872], [9.756, 4.764, 9.578], [4.64, 0.102, 8.637], [4.35, 10.008, 0.716], [8.688, 5.42, 5.711], [2.621, 8.585, 3.167], [6.43, 3.662, 4.126], [9.61, 2.421, 1.83], [5.384, 8.251, 8.034]], "N": [[9.591, 5.898, 7.51], [1.122, 9.545, 6.923], [5.051, 10.522, 2.715], [10.892, 0.902, 1.151], [8.197, 1.175, 1.1], [0.494, 3.923, 8.538], [3.685, 4.797, 1.227], [0.681, 1.757, 6.474], [6.904, 8.467, 4.178], [9.472, 3.714, 0.352], [1.329, 7.598, 4.717], [3.572, 9.473, 7.598], [1.887, 10.323, 4.273], [2.393, 10.281, 1.764], [5.21, 2.695, 2.667], [10.318, 9.101, 1.869], [3.077, 10.59, 10.028], [10.682, 4.857, 5.293], [4.671, 5.062, 4.283], [9.205, 9.009, 7.185], [8.673, 1.166, 6.943], [7.06, 7.25, 8.43], [6.505, 3.885, 0.016], [6.936, 6.852, 1.842], [8.139, 6.096, 10.321], [8.348, 3.452, 8.658], [7.071, 0.917, 4.295], [9.76, 10.209, 4.338], [6.159, 9.963, 7.119], [5.419, 9.243, 9.952]], "O": [[10.529, 1.955, 3.709], [4.442, 4.134, 8.415], [3.46, 1.404, 7.597], [5.177, 6.519, 10.112], [4.271, 8.027, 1.777], [2.828, 2.098, 1.756], [5.372, 1.013, 0.312], [9.505, 7.169, 4.64], [2.217, 7.697, 10.408], [10.629, 6.626, 9.952], [8.031, 3.539, 2.693], [7.704, 9.376, 1.321], [1.035, 1.346, 9.201], [4.099, 8.233, 4.505], [9.774, 6.404, 2.016], [0.136, 9.369, 10.158], [6.412, 1.383, 8.663], [9.138, 0.76, 9.5], [4.132, 0.242, 5.232], [1.75, 7.079, 7.758], [2.707, 2.41, 4.415], [8.225, 3.368, 5.408], [8.355, 9.176, 9.828], [1.381, 4.48, 3.263], [5.52, 2.992, 5.847], [2.427, 4.289, 6.52], [6.713, 4.884, 7.029], [1.697, 7.067, 2.048], [3.06, 2.6, 10.206], [4.409, 6.802, 6.88], [7.201, 5.61, 4.296]], "Zr": [[2.234, 0.243, 6.248], [0.282, 6.178, 3.626], [8.489, 8.164, 2.848], [4.625, 3.08, 0.525], [2.753, 8.03, 6.252], [0.682, 5.477, 7.146], [9.102, 7.545, 8.632], [1.864, 1.034, 0.216], [10.349, 1.971, 8.159], [3.369, 3.979, 3.084], [3.39, 0.733, 3.304], [0.889, 3.102, 4.928], [5.864, 10.152, 4.911], [4.514, 4.772, 6.44], [6.455, 1.028, 2.295], [6.899, 7.935, 10.805], [7.607, 2.225, 10.25], [2.476, 2.985, 8.351], [7.132, 2.666, 7.102], [6.526, 5.253, 9.081], [8.99, 1.104, 4.951], [1.829, 9.187, 8.97], [9.353, 10.4, 0.338], [3.634, 6.614, 0.456], [8.014, 10.393, 8.015], [0.354, 7.714, 0.596], [5.699, 6.98, 3.563]]}}, "run_times": ["melt and quench on the learned potential PET-MAD-S 1.6 (with VASP's single points, to correct its pressure), 6 runs (99 to 102 atoms): 6,578 to 12,658 s each on 4 vCPUs (AMD EPYC).", "r²SCAN+rVV10 relaxation in VASP, 6 runs (99 to 102 atoms): 393 to 1,436 s each on 16 vCPUs (AMD EPYC, Intel Xeon).", "r²SCAN response to a field in VASP, 4 runs (99 atoms): 1,795 to 3,531 s each on 16 vCPUs (AMD EPYC, Intel Xeon).", "r²SCAN+rVV10 force constants in VASP, 4 runs (99 atoms): 478 to 1,552 s each on 16 vCPUs (AMD EPYC, Intel Xeon).", "r²SCAN+rVV10 elastic constants in VASP, 6 runs (99 to 102 atoms): 766 to 1,424 s each on 16 vCPUs (AMD EPYC, Intel Xeon).", "HSE06 levels in VASP, 4 runs (99 atoms): 187 to 351 s each on 16 vCPUs (AMD EPYC, Intel Xeon).", "r²SCAN optical spectrum in VASP, 4 runs (99 atoms): 630 to 1,119 s each on 16 vCPUs (AMD EPYC, Intel Xeon)."]}